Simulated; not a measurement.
{"formula": "Ru3Sn7", "space_group": "Im-3m", "property": "relaxed structure and ground state", "method": {"name": "RPBE", "program": "dft", "in_general": "The crystal is relaxed with density functional theory in a plane-wave PAW code, using RPBE, a GGA functional, with spin. DFT starts from a learned potential's guess (PET-MAD or PET-OMat) where that lies near the starting structure, and from the starting structure too where the guess goes far. A few collinear magnetic orders are tried wherever a moment survives, and the relaxation keeps the starting symmetry unless such an order lowers it. All this is at 0 K, for perfectly ordered crystals, without zero-point energy, spin–orbit coupling, a Hubbard U or long-range dispersion forces."}, "structure": {"cell": {"a": 9.54}, "sites": [["Ru", "12e", 0.3453, 0, 0], ["Sn", "12d", 0.25, 0, 0.5], ["Sn", "16f", 0.1607, 0.1607, 0.1607]], "relaxed_in": "RPBE", "starting_structure": "a measured one from the Crystallography Open Database", "before_relaxation": {"space_group": "Im-3m", "cell": {"a": 9.353}, "sites": [["Ru", "12e", 0.3451, 0, 0], ["Sn", "12d", 0.25, 0, 0.5], ["Sn", "16f", 0.1611, 0.1611, 0.1611]]}}, "values": {"volume_Å3_per_atom": 21.71, "density_g_per_cm3": 8.68, "formation_energy_eV_per_atom": -0.145, "band_gap_eV": 0.0, "magnetic_order": "none"}, "measured": ["Measured at an unlisted temperature: a = 9.353 Å (Eriksson and Lanner, Acta Crystallographica E, 2001; COD 2200583). The relaxed volume is 6.1% larger. In the measured cell, the relaxed fractional coordinates put every atom within 0.01 Å of its measured place."], "notes_on_the_results": {"notes": ["Relaxed Ru₃Sn₇: space group Im-3m, 20 atoms in the primitive cell, 21.71 Å³ per atom, 8.68 g/cm³", "Neighbours: Ru has 8 Sn (4 at 2.79 and 4 at 2.80 Å) and 1 Ru at 2.95 Å. Sn1 has 4 Ru at 2.80 Å and 4 Sn at 3.37 Å. Sn2 has 3 Ru at 2.79 Å and 4 Sn (1 at 2.95 and 3 at 3.07 Å).", "Formation energy: −0.145 eV per atom, from hcp Ru (space group P6_3/mmc) and grey Sn (space group Fd-3m).", "Magnetism: no moments. No lower state came from starting with parallel spins.", "Band gap (RPBE): none, so it is a metal. The density of states at the Fermi level, averaged over about 0.1 eV, is 0.45 per eV per atom."]}, "run_times": {"this_calculation": ["RPBE single point, 5 runs (20 atoms): from 12 s (5×5×5 k-mesh, light settings) to 23 s (6×6×6 k-mesh) on 4 vCPUs (Intel Xeon), summing to 88 s.", "RPBE relaxation (20 atoms, 4×4×4 k-mesh, 6 steps): 24 s on 4 vCPUs (Intel Xeon).", "RPBE relaxation (20 atoms, 5×5×5 k-mesh, 4 steps): 12 s on 16 vCPUs (AMD EPYC).", "RPBE single point with band energies (20 atoms, 5×5×5 k-mesh, bands at 29 k-points): 27 s on 4 vCPUs (Intel Xeon).", "Together these used 12 vCPU-minutes."]}}